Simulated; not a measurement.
{"formula": "K2BaPb3O8", "space_group": "R3m", "property": "band gap", "method": {"name": "HSE06, without phonons or spin–orbit coupling, but for the values that name the coupling", "program": "dft", "known_error": "In our tests on 150 semiconductors to which it gave 1 to 4 eV, HSE06 missed the measured gap by 0.3 eV on average, and was up to about 1 eV too narrow in ionic ones."}, "notes": ["The change that spin–orbit coupling makes to the gap is from HSE06 made self-consistent with it."], "values": {"band_gap_eV": 2.22, "gap_type": "direct", "valence_top_at": "Γ", "conduction_bottom_at": "Γ", "least_direct_gap_eV": 2.22, "band_gap_with_spin_orbit_eV": 2.22, "least_direct_gap_with_spin_orbit_eV": 2.22}, "structure": {"cell": {"a": 6.802, "c": 18.881}, "sites": [["K", "3a", 0, 0, 0], ["K", "3a", 0, 0, 0.3726], ["Ba", "3a", 0, 0, 0.6195], ["Pb", "9b", 0.1678, 0.8322, 0.831], ["O", "3a", 0, 0, 0.2303], ["O", "3a", 0, 0, 0.7659], ["O", "9b", 0.1496, 0.8504, 0.1069], ["O", "9b", 0.1865, 0.8135, 0.5583]], "relaxed_in": "r²SCAN", "starting_structure": "a calculated one from the Alexandria database"}, "ground_state": {"method": "r²SCAN", "program": "dft", "energy_above_hull_meV_per_atom": 74, "band_gap_eV": 1.31, "band_gap_with_spin_orbit_eV": 1.34, "magnetic_order": "none"}, "run_times": {"this_property": ["HSE06 single point with band energies, 2 runs (14 atoms, bands at 1 k-point): 16 s (16 k-points) and 43 s (4×4×4 k-mesh) on 16 vCPUs (Intel Xeon).", "HSE06+SOC single point with band energies (14 atoms, 16 k-points, bands at 1 k-point): 2.1 min on 16 vCPUs (Intel Xeon).", "Together these used 50 vCPU-minutes."]}}